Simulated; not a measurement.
{"material": "amorphous P₀.₈Si₀.₂O₂.₄ on GaN", "family": "amorphous insulators on GaN and silicon carbide", "design": {"channel": "GaN", "host": "P", "guest": "Si", "share": 0.2, "nitrogen": 0}, "what": "one periodic stack of amorphous P₀.₈Si₀.₂O₂.₄ and GaN(0001), with two interfaces", "formula": "Ga120H18N120O93P28Si7", "method": "Quenched from the melt with the learned potential PET-MAD, and partly relaxed in r²SCAN with the channel's inner planes held. The barriers use this stack's line-up, HSE06 edges for the channel, and dielectric-dependent PBE0 edges for the vibrating glass. The channel is two mirrored halves, whose backs are capped with hydrogen and face each other across a gap.", "check_against_measurements": {"summary": "Barriers for holes were compared with 18 photoemission values from three groups, mostly of simple oxides on GaN. A change of insulator within one group's values was 0.63 eV off, against 1.03 eV for predicting no change, but among the metal oxides alone it was hardly better than predicting no change. Barriers for electrons failed the same check (1.6 eV off, no better than no change), and oxynitrides, the interface's own dipole and the other properties are unchecked.", "properties": {"barrier for holes": {"bar": "missed, with an error in a change of 0.63 eV, where 0.5 was allowed and predicting no change gives 1.03", "least_change_taken_as_resolved": "0.65 eV"}}, "failed": {"barrier for electrons": "an error in a change of 1.63 eV, against a bar of 0.50 and 1.60 for predicting no change"}}, "known_limit": "Against 12 measured cases on GaN and SiC, ten of this method's conduction edges were within about 0.8 eV, as often high as low. MgO's was about 3 eV too low, and that of an oxide of Al and Ti 1.5 eV too high. So a change in the barrier for electrons between insulators was no better than predicting none.", "caveats": ["By our own rule, a cell is partly crystallised if its cations' strongest Bragg peak is over half a perfect crystal's. Glassy ones have 0.15 to 0.4 of it, and some lie between.", "The hybrid's gaps of these glasses can miss those of real films by about 2 eV either way. Silica's is 9.9 eV against a measured 8.9 (Afanas'ev and Stesmans, 2000), and MgO's barriers on GaN are 2.3 eV for holes and 0.1 for electrons, against a measured 1.2 and 2.8 (Supardan and colleagues, 2019)."], "quench_ps": 13.8, "partly_crystallised": false, "strongest_bragg_peak_of_the_cations": 0.28, "barriers_ev": {"electrons": null, "holes": null}, "r2scan_gap_at_one_k_point_ev": 0.053, "largest_force_left_ev_angstrom": 0.131, "structure_from_learned_potential": {"lattice_angstrom": [[9.567, 5.524, 0.0], [-9.567, 5.524, 0.0], [0.0, 0.0, 53.278]], "sites_fractional": [["Ga", 0.9999, 0.4985, 0.525], ["Ga", 0.1627, 0.8261, 0.5276], ["Ga", 0.9971, 0.9976, 0.5247], ["Ga", 0.1624, 0.3268, 0.5258], ["Ga", 0.3296, 0.6618, 0.5265], ["Ga", 0.3286, 0.1649, 0.5267], ["Ga", 0.4959, 0.5019, 0.5258], ["Ga", 0.6712, 0.83, 0.5258], ["Ga", 0.4996, 0.9965, 0.5267], ["Ga", 0.6658, 0.3313, 0.524], ["Ga", 0.8262, 0.6597, 0.5254], ["Ga", 0.8272, 0.1617, 0.5262], ["N", 0.1664, 0.6656, 0.5135], ["N", 0.3306, 0.9964, 0.5166], ["N", 0.1655, 0.1637, 0.5129], ["N", 0.3265, 0.4954, 0.5144], ["N", 0.5002, 0.8288, 0.5158], ["N", 0.4965, 0.3326, 0.5155], ["N", 0.6637, 0.6622, 0.5132], ["N", 0.8328, 0.0007, 0.5136], ["N", 0.6623, 0.163, 0.514], ["N", 0.8335, 0.4974, 0.5136], ["N", 0.9964, 0.8273, 0.5157], ["N", 0.9952, 0.3282, 0.5153], ["Ga", 0.167, 0.667, 0.4774], ["Ga", 0.3327, 0.9994, 0.4785], ["Ga", 0.1668, 0.1667, 0.4771], ["Ga", 0.3322, 0.4995, 0.4777], ["Ga", 0.5001, 0.8324, 0.4782], ["Ga", 0.4989, 0.3334, 0.4779], ["Ga", 0.6664, 0.6662, 0.4772], ["Ga", 0.8335, 0.0004, 0.4773], ["Ga", 0.6664, 0.1659, 0.4774], ["Ga", 0.834, 0.5002, 0.4772], ["Ga", 0.9999, 0.8323, 0.4781], ["Ga", 0.9994, 0.3324, 0.4779], ["N", 0.0, 0.5, 0.4659], ["N", 0.1667, 0.8333, 0.4659], ["N", 0.0, 0.0, 0.4659], ["N", 0.1667, 0.3333, 0.4659], ["N", 0.3333, 0.6667, 0.4659], ["N", 0.3333, 0.1667, 0.4659], ["N", 0.5, 0.5, 0.4659], ["N", 0.6667, 0.8333, 0.4659], ["N", 0.5, 0.0, 0.4659], ["N", 0.6667, 0.3333, 0.4659], ["N", 0.8333, 0.6667, 0.4659], ["N", 0.8333, 0.1667, 0.4659], ["Ga", 0.0, 0.5, 0.4291], ["Ga", 0.1667, 0.8333, 0.4291], ["Ga", 0.0, 0.0, 0.4291], ["Ga", 0.1667, 0.3333, 0.4291], ["Ga", 0.3333, 0.6667, 0.4291], ["Ga", 0.3333, 0.1667, 0.4291], ["Ga", 0.5, 0.5, 0.4291], ["Ga", 0.6667, 0.8333, 0.4291], ["Ga", 0.5, 0.0, 0.4291], ["Ga", 0.6667, 0.3333, 0.4291], ["Ga", 0.8333, 0.6667, 0.4291], ["Ga", 0.8333, 0.1667, 0.4291], ["N", 0.1667, 0.6667, 0.4171], ["N", 0.3333, 1.0, 0.4171], ["N", 0.1667, 0.1667, 0.4171], ["N", 0.3333, 0.5, 0.4171], ["N", 0.5, 0.8333, 0.4171], ["N", 0.5, 0.3333, 0.4171], ["N", 0.6667, 0.6667, 0.4171], ["N", 0.8333, 1.0, 0.4171], ["N", 0.6667, 0.1667, 0.4171], ["N", 0.8333, 0.5, 0.4171], ["N", 0.0, 0.8333, 0.4171], ["N", 1.0, 0.3333, 0.4171], ["Ga", 0.1667, 0.6667, 0.3804], ["Ga", 0.3333, 1.0, 0.3804], ["Ga", 0.1667, 0.1667, 0.3804], ["Ga", 0.3333, 0.5, 0.3804], ["Ga", 0.5, 0.8333, 0.3804], ["Ga", 0.5, 0.3333, 0.3804], ["Ga", 0.6667, 0.6667, 0.3804], ["Ga", 0.8333, 1.0, 0.3804], ["Ga", 0.6667, 0.1667, 0.3804], ["Ga", 0.8333, 0.5, 0.3804], ["Ga", 0.0, 0.8333, 0.3804], ["Ga", 1.0, 0.3333, 0.3804], ["N", 0.0, 0.5, 0.3684], ["N", 0.1667, 0.8333, 0.3684], ["N", 0.0, 0.0, 0.3684], ["N", 0.1667, 0.3333, 0.3684], ["N", 0.3333, 0.6667, 0.3684], ["N", 0.3333, 0.1667, 0.3684], ["N", 0.5, 0.5, 0.3684], ["N", 0.6667, 0.8333, 0.3684], ["N", 0.5, 0.0, 0.3684], ["N", 0.6667, 0.3333, 0.3684], ["N", 0.8333, 0.6667, 0.3684], ["N", 0.8333, 0.1667, 0.3684], ["Ga", 0.0, 0.5, 0.3316], ["Ga", 0.1667, 0.8333, 0.3316], ["Ga", 0.0, 0.0, 0.3316], ["Ga", 0.1667, 0.3333, 0.3316], ["Ga", 0.3333, 0.6667, 0.3316], ["Ga", 0.3333, 0.1667, 0.3316], ["Ga", 0.5, 0.5, 0.3316], ["Ga", 0.6667, 0.8333, 0.3316], ["Ga", 0.5, 0.0, 0.3316], ["Ga", 0.6667, 0.3333, 0.3316], ["Ga", 0.8333, 0.6667, 0.3316], ["Ga", 0.8333, 0.1667, 0.3316], ["N", 0.1667, 0.6667, 0.3196], ["N", 0.3333, 1.0, 0.3196], ["N", 0.1667, 0.1667, 0.3196], ["N", 0.3333, 0.5, 0.3196], ["N", 0.5, 0.8333, 0.3196], ["N", 0.5, 0.3333, 0.3196], ["N", 0.6667, 0.6667, 0.3196], ["N", 0.8333, 1.0, 0.3196], ["N", 0.6667, 0.1667, 0.3196], ["N", 0.8333, 0.5, 0.3196], ["N", 0.0, 0.8333, 0.3196], ["N", 1.0, 0.3333, 0.3196], ["H", 0.3333, 1.0, 0.3005], ["H", 0.1667, 0.1667, 0.3005], ["H", 0.3333, 0.5, 0.3005], ["H", 0.5, 0.8333, 0.3005], ["H", 0.6667, 0.6667, 0.3005], ["H", 0.6667, 0.1667, 0.3005], ["H", 0.8333, 0.5, 0.3005], ["H", 0.0, 0.8333, 0.3005], ["H", 1.0, 0.3333, 0.3005], ["Ga", 0.0044, 0.4987, 0.0005], ["Ga", 0.1733, 0.8365, 0.0005], ["Ga", 0.0013, 0.002, 0.9998], ["Ga", 0.1664, 0.3348, 0.0004], ["Ga", 0.3393, 0.6686, 0.999], ["Ga", 0.3347, 0.1631, 0.9995], ["Ga", 0.5039, 0.5063, 0.9994], ["Ga", 0.6709, 0.8356, 0.0021], ["Ga", 0.5015, 0.9991, 0.0017], ["Ga", 0.6694, 0.3343, 0.0057], ["Ga", 0.8386, 0.6701, 0.9993], ["Ga", 0.8398, 0.1704, 0.0008], ["N", 0.1711, 0.6677, 0.0109], ["N", 0.3366, 0.002, 0.0135], ["N", 0.1707, 0.1681, 0.0109], ["N", 0.3352, 0.5001, 0.0117], ["N", 0.502, 0.8343, 0.0129], ["N", 0.5009, 0.3355, 0.0103], ["N", 0.673, 0.667, 0.0123], ["N", 0.8358, 0.0031, 0.0125], ["N", 0.6696, 0.1672, 0.0121], ["N", 0.8372, 0.502, 0.0116], ["N", 0.0047, 0.8351, 0.0113], ["N", 0.0024, 0.3346, 0.0139], ["Ga", 0.1681, 0.667, 0.0484], ["Ga", 0.3334, 0.0001, 0.0494], ["Ga", 0.1669, 0.1668, 0.0484], ["Ga", 0.3332, 0.5002, 0.0485], ["Ga", 0.4996, 0.8328, 0.0492], ["Ga", 0.4982, 0.3337, 0.049], ["Ga", 0.6677, 0.6665, 0.0489], ["Ga", 0.8339, 0.0005, 0.0491], ["Ga", 0.6673, 0.1652, 0.0496], ["Ga", 0.8357, 0.5022, 0.0493], ["Ga", 0.0008, 0.8338, 0.0485], ["Ga", 0.0005, 0.3335, 0.0495], ["N", 0.0, 0.5, 0.0608], ["N", 0.1667, 0.8333, 0.0608], ["N", 0.0, 0.0, 0.0608], ["N", 0.1667, 0.3333, 0.0608], ["N", 0.3333, 0.6667, 0.0608], ["N", 0.3333, 0.1667, 0.0608], ["N", 0.5, 0.5, 0.0608], ["N", 0.6667, 0.8333, 0.0608], ["N", 0.5, 0.0, 0.0608], ["N", 0.6667, 0.3333, 0.0608], ["N", 0.8333, 0.6667, 0.0608], ["N", 0.8333, 0.1667, 0.0608], ["Ga", 0.0, 0.5, 0.0975], ["Ga", 0.1667, 0.8333, 0.0975], ["Ga", 0.0, 0.0, 0.0975], ["Ga", 0.1667, 0.3333, 0.0975], ["Ga", 0.3333, 0.6667, 0.0975], ["Ga", 0.3333, 0.1667, 0.0975], ["Ga", 0.5, 0.5, 0.0975], ["Ga", 0.6667, 0.8333, 0.0975], ["Ga", 0.5, 0.0, 0.0975], ["Ga", 0.6667, 0.3333, 0.0975], ["Ga", 0.8333, 0.6667, 0.0975], ["Ga", 0.8333, 0.1667, 0.0975], ["N", 0.1667, 0.6667, 0.1095], ["N", 0.3333, 1.0, 0.1095], ["N", 0.1667, 0.1667, 0.1095], ["N", 0.3333, 0.5, 0.1095], ["N", 0.5, 0.8333, 0.1095], ["N", 0.5, 0.3333, 0.1095], ["N", 0.6667, 0.6667, 0.1095], ["N", 0.8333, 1.0, 0.1095], ["N", 0.6667, 0.1667, 0.1095], ["N", 0.8333, 0.5, 0.1095], ["N", 0.0, 0.8333, 0.1095], ["N", 1.0, 0.3333, 0.1095], ["Ga", 0.1667, 0.6667, 0.1462], ["Ga", 0.3333, 1.0, 0.1462], ["Ga", 0.1667, 0.1667, 0.1462], ["Ga", 0.3333, 0.5, 0.1462], ["Ga", 0.5, 0.8333, 0.1462], ["Ga", 0.5, 0.3333, 0.1462], ["Ga", 0.6667, 0.6667, 0.1462], ["Ga", 0.8333, 1.0, 0.1462], ["Ga", 0.6667, 0.1667, 0.1462], ["Ga", 0.8333, 0.5, 0.1462], ["Ga", 0.0, 0.8333, 0.1462], ["Ga", 1.0, 0.3333, 0.1462], ["N", 0.0, 0.5, 0.1583], ["N", 0.1667, 0.8333, 0.1583], ["N", 0.0, 0.0, 0.1583], ["N", 0.1667, 0.3333, 0.1583], ["N", 0.3333, 0.6667, 0.1583], ["N", 0.3333, 0.1667, 0.1583], ["N", 0.5, 0.5, 0.1583], ["N", 0.6667, 0.8333, 0.1583], ["N", 0.5, 0.0, 0.1583], ["N", 0.6667, 0.3333, 0.1583], ["N", 0.8333, 0.6667, 0.1583], ["N", 0.8333, 0.1667, 0.1583], ["Ga", 0.0, 0.5, 0.195], ["Ga", 0.1667, 0.8333, 0.195], ["Ga", 0.0, 0.0, 0.195], ["Ga", 0.1667, 0.3333, 0.195], ["Ga", 0.3333, 0.6667, 0.195], ["Ga", 0.3333, 0.1667, 0.195], ["Ga", 0.5, 0.5, 0.195], ["Ga", 0.6667, 0.8333, 0.195], ["Ga", 0.5, 0.0, 0.195], ["Ga", 0.6667, 0.3333, 0.195], ["Ga", 0.8333, 0.6667, 0.195], ["Ga", 0.8333, 0.1667, 0.195], ["N", 0.1667, 0.6667, 0.207], ["N", 0.3333, 1.0, 0.207], ["N", 0.1667, 0.1667, 0.207], ["N", 0.3333, 0.5, 0.207], ["N", 0.5, 0.8333, 0.207], ["N", 0.5, 0.3333, 0.207], ["N", 0.6667, 0.6667, 0.207], ["N", 0.8333, 1.0, 0.207], ["N", 0.6667, 0.1667, 0.207], ["N", 0.8333, 0.5, 0.207], ["N", 0.0, 0.8333, 0.207], ["N", 1.0, 0.3333, 0.207], ["H", 0.3333, 1.0, 0.2262], ["H", 0.1667, 0.1667, 0.2262], ["H", 0.3333, 0.5, 0.2262], ["H", 0.5, 0.8333, 0.2262], ["H", 0.6667, 0.6667, 0.2262], ["H", 0.6667, 0.1667, 0.2262], ["H", 0.8333, 0.5, 0.2262], ["H", 0.0, 0.8333, 0.2262], ["H", 1.0, 0.3333, 0.2262], ["O", 0.552, 0.4343, 0.7572], ["O", 0.5072, 0.0121, 0.6371], ["O", 0.1265, 0.3278, 0.9666], ["O", 0.6535, 0.154, 0.5982], ["O", 0.7211, 0.3637, 0.7789], ["O", 0.6391, 0.2397, 0.8368], ["P", 0.7517, 0.3999, 0.8464], ["O", 0.7501, 0.8024, 0.8389], ["O", 0.4851, 0.3376, 0.7965], ["P", 0.0441, 0.6482, 0.8995], ["P", 0.3022, 0.917, 0.9018], ["O", 0.2069, 0.821, 0.6278], ["P", 0.0997, 0.6945, 0.7719], ["O", 0.0393, 0.7599, 0.6649], ["O", 0.9638, 0.1012, 0.6363], ["O", 0.8097, 0.4836, 0.5959], ["P", 0.8207, 0.4535, 0.6965], ["O", 0.1963, 0.7629, 0.9108], ["O", 0.2915, 0.654, 0.5611], ["O", 0.3452, 0.1287, 0.9652], ["P", 0.7308, 0.1763, 0.8484], ["O", 0.2213, 0.8638, 0.9663], ["O", 0.4742, 0.149, 0.7612], ["P", 0.6381, 0.7341, 0.8576], ["O", 0.8746, 0.9059, 0.6016], ["O", 0.5759, 0.4442, 0.5864], ["O", 0.705, 0.4669, 0.864], ["O", 0.6836, 0.3425, 0.5589], ["O", 0.9861, 0.3274, 0.9283], ["P", 0.9334, 0.2228, 0.6311], ["O", 0.4864, 0.0071, 0.967], ["O", 0.0158, 0.3265, 0.6527], ["O", 0.3852, 0.6781, 0.9649], ["O", 0.6613, 0.94, 0.5923], ["O", 0.5156, 0.5954, 0.8528], ["P", 0.6137, 0.3715, 0.6537], ["O", 0.0877, 0.9567, 0.6326], ["O", 0.8308, 0.4824, 0.8224], ["O", 0.8651, 0.6534, 0.9652], ["O", 0.0533, 0.9285, 0.7352], ["O", 0.7002, 0.7495, 0.885], ["Si", 0.0201, 0.475, 0.6572], ["O", 0.1111, 0.1162, 0.9292], ["P", 0.6293, 0.136, 0.6284], ["P", 0.4999, 0.5394, 0.5865], ["O", 0.3001, 0.1739, 0.5616], ["O", 0.7466, 0.8401, 0.5566], ["O", 0.8481, 0.9405, 0.925], ["P", 0.243, 0.6988, 0.6238], ["O", 0.4727, 0.3333, 0.6603], ["Si", 0.7294, 0.8396, 0.5861], ["O", 0.6935, 0.5772, 0.794], ["P", 0.1565, 0.6466, 0.5702], ["O", 0.3744, 0.4703, 0.6015], ["P", 0.4551, 0.0252, 0.7433], ["P", 0.0687, 0.8118, 0.6393], ["O", 0.9485, 0.7148, 0.6201], ["P", 0.9904, 0.9909, 0.9384], ["O", 0.8245, 0.5831, 0.7023], ["P", 0.5206, 0.682, 0.9564], ["O", 0.649, 0.8105, 0.9682], ["O", 0.2587, 0.9897, 0.885], ["P", 0.1459, 0.881, 0.7441], ["O", 0.1744, 0.6306, 0.7825], ["P", 0.5339, 0.4913, 0.7845], ["O", 0.1731, 0.5979, 0.6467], ["O", 0.5244, 0.0016, 0.5617], ["O", 0.7123, 0.3649, 0.6739], ["P", 0.5774, 0.9397, 0.8826], ["Si", 0.7986, 0.513, 0.7937], ["Si", 0.8415, 0.5497, 0.624], ["O", 0.5456, 0.1048, 0.7195], ["P", 0.1072, 0.4049, 0.9051], ["O", 0.7884, 0.1361, 0.561], ["O", 0.8423, 0.3315, 0.8578], ["O", 0.0382, 0.0223, 0.5585], ["O", 0.1557, 0.7815, 0.5626], ["O", 0.4272, 0.8968, 0.8921], ["O", 0.4894, 0.5611, 0.5581], ["O", 0.7728, 0.3415, 0.7172], ["O", 0.7725, 0.1578, 0.6387], ["O", 0.0489, 0.5143, 0.8962], ["O", 0.7441, 0.1366, 0.691], ["O", 0.2433, 0.4909, 0.9171], ["P", 0.8896, 0.7005, 0.9377], ["O", 0.9562, 0.9807, 0.9668], ["O", 0.9616, 0.2743, 0.6053], ["O", 0.8611, 0.2089, 0.9668], ["O", 0.9992, 0.7006, 0.8788], ["O", 0.0979, 0.7158, 0.7415], ["O", 0.4529, 0.5599, 0.7869], ["O", 0.9423, 0.6269, 0.7803], ["O", 0.7716, 0.0928, 0.8339], ["O", 0.5159, 0.5456, 0.9652], ["O", 0.0067, 0.4717, 0.9664], ["O", 0.4687, 0.9152, 0.7552], ["O", 0.9478, 0.6136, 0.9248], ["O", 0.6223, 0.6836, 0.5969], ["P", 0.718, 0.1662, 0.7167], ["O", 0.0257, 0.5183, 0.5598], ["P", 0.3511, 0.9978, 0.9571], ["O", 0.9125, 0.4728, 0.637], ["O", 0.7842, 0.6071, 0.5594], ["O", 0.5489, 0.7078, 0.9282], ["O", 0.5641, 0.8433, 0.8613], ["O", 0.1354, 0.1385, 0.5981], ["P", 0.1583, 0.159, 0.5693], ["P", 0.9987, 0.335, 0.9568], ["P", 0.715, 0.471, 0.574], ["O", 0.1418, 0.6235, 0.5996], ["O", 0.6417, 0.0951, 0.8737], ["O", 0.629, 0.2773, 0.6319], ["O", 0.7021, 0.5178, 0.6396], ["O", 0.7695, 0.1424, 0.7404], ["O", 0.7601, 0.6857, 0.9256], ["O", 0.0621, 0.3014, 0.8852], ["P", 0.658, 0.0577, 0.5771], ["O", 0.16, 0.8629, 0.7742], ["O", 0.363, 0.9967, 0.9281], ["O", 0.6567, 0.9308, 0.9047], ["O", 0.387, 0.7425, 0.6187], ["Si", 0.5575, 0.3037, 0.7719], ["Si", 0.0108, 0.0225, 0.6161], ["Si", 0.7051, 0.8042, 0.9134], ["O", 0.2988, 0.9717, 0.7328], ["O", 0.9659, 0.4742, 0.6852], ["O", 0.0117, 0.8544, 0.9349], ["O", 0.1505, 0.2867, 0.5603]]}, "structure_after_r2scan": {"lattice_angstrom": [[9.567, 5.524, 0.0], [-9.567, 5.524, 0.0], [0.0, 0.0, 53.278]], "sites_fractional": [["Ga", 0.0007, 0.5002, 0.5253], ["Ga", 0.1636, 0.828, 0.5276], ["Ga", 0.9974, 0.9989, 0.5251], ["Ga", 0.1629, 0.3282, 0.526], ["Ga", 0.3304, 0.6636, 0.5266], ["Ga", 0.3293, 0.1668, 0.5269], ["Ga", 0.4969, 0.5043, 0.526], ["Ga", 0.6716, 0.8315, 0.5263], ["Ga", 0.5009, 0.9991, 0.5273], ["Ga", 0.6666, 0.3336, 0.5248], ["Ga", 0.8273, 0.6614, 0.5259], ["Ga", 0.8279, 0.1637, 0.5267], ["N", 0.167, 0.6671, 0.5134], ["N", 0.3319, 0.9984, 0.5166], ["N", 0.1661, 0.165, 0.5129], ["N", 0.3273, 0.497, 0.5144], ["N", 0.501, 0.8312, 0.516], ["N", 0.4974, 0.3347, 0.5156], ["N", 0.6653, 0.6645, 0.5133], ["N", 0.8335, 0.0027, 0.5138], ["N", 0.6631, 0.1656, 0.5142], ["N", 0.8342, 0.499, 0.5138], ["N", 0.997, 0.8289, 0.5157], ["N", 0.9959, 0.3299, 0.5153], ["Ga", 0.167, 0.6671, 0.4774], ["Ga", 0.333, 0.9997, 0.4786], ["Ga", 0.1669, 0.1668, 0.4772], ["Ga", 0.3322, 0.4996, 0.4778], ["Ga", 0.5002, 0.8329, 0.4784], ["Ga", 0.4991, 0.3337, 0.4781], ["Ga", 0.6667, 0.6666, 0.4773], ["Ga", 0.8335, 0.0008, 0.4775], ["Ga", 0.6664, 0.1662, 0.4776], ["Ga", 0.834, 0.5004, 0.4774], ["Ga", 0.9998, 0.8325, 0.4782], ["Ga", 0.9994, 0.3325, 0.4781], ["N", 0.0, 0.5, 0.4659], ["N", 0.1667, 0.8333, 0.4659], ["N", 0.0, 0.0, 0.4659], ["N", 0.1667, 0.3333, 0.4659], ["N", 0.3333, 0.6667, 0.4659], ["N", 0.3333, 0.1667, 0.4659], ["N", 0.5, 0.5, 0.4659], ["N", 0.6667, 0.8333, 0.4659], ["N", 0.5, 0.0, 0.4659], ["N", 0.6667, 0.3333, 0.4659], ["N", 0.8333, 0.6667, 0.4659], ["N", 0.8333, 0.1667, 0.4659], ["Ga", 0.0, 0.5, 0.4291], ["Ga", 0.1667, 0.8333, 0.4291], ["Ga", 0.0, 0.0, 0.4291], ["Ga", 0.1667, 0.3333, 0.4291], ["Ga", 0.3333, 0.6667, 0.4291], ["Ga", 0.3333, 0.1667, 0.4291], ["Ga", 0.5, 0.5, 0.4291], ["Ga", 0.6667, 0.8333, 0.4291], ["Ga", 0.5, 0.0, 0.4291], ["Ga", 0.6667, 0.3333, 0.4291], ["Ga", 0.8333, 0.6667, 0.4291], ["Ga", 0.8333, 0.1667, 0.4291], ["N", 0.1667, 0.6667, 0.4171], ["N", 0.3333, 1.0, 0.4171], ["N", 0.1667, 0.1667, 0.4171], ["N", 0.3333, 0.5, 0.4171], ["N", 0.5, 0.8333, 0.4171], ["N", 0.5, 0.3333, 0.4171], ["N", 0.6667, 0.6667, 0.4171], ["N", 0.8333, 1.0, 0.4171], ["N", 0.6667, 0.1667, 0.4171], ["N", 0.8333, 0.5, 0.4171], ["N", 0.0, 0.8333, 0.4171], ["N", 1.0, 0.3333, 0.4171], ["Ga", 0.1667, 0.6667, 0.3804], ["Ga", 0.3333, 1.0, 0.3804], ["Ga", 0.1667, 0.1667, 0.3804], ["Ga", 0.3333, 0.5, 0.3804], ["Ga", 0.5, 0.8333, 0.3804], ["Ga", 0.5, 0.3333, 0.3804], ["Ga", 0.6667, 0.6667, 0.3804], ["Ga", 0.8333, 1.0, 0.3804], ["Ga", 0.6667, 0.1667, 0.3804], ["Ga", 0.8333, 0.5, 0.3804], ["Ga", 0.0, 0.8333, 0.3804], ["Ga", 1.0, 0.3333, 0.3804], ["N", 0.0, 0.5, 0.3684], ["N", 0.1667, 0.8333, 0.3684], ["N", 0.0, 0.0, 0.3684], ["N", 0.1667, 0.3333, 0.3684], ["N", 0.3333, 0.6667, 0.3684], ["N", 0.3333, 0.1667, 0.3684], ["N", 0.5, 0.5, 0.3684], ["N", 0.6667, 0.8333, 0.3684], ["N", 0.5, 0.0, 0.3684], ["N", 0.6667, 0.3333, 0.3684], ["N", 0.8333, 0.6667, 0.3684], ["N", 0.8333, 0.1667, 0.3684], ["Ga", 0.0, 0.5, 0.3316], ["Ga", 0.1667, 0.8333, 0.3316], ["Ga", 0.0, 0.0, 0.3316], ["Ga", 0.1667, 0.3333, 0.3316], ["Ga", 0.3333, 0.6667, 0.3316], ["Ga", 0.3333, 0.1667, 0.3316], ["Ga", 0.5, 0.5, 0.3316], ["Ga", 0.6667, 0.8333, 0.3316], ["Ga", 0.5, 0.0, 0.3316], ["Ga", 0.6667, 0.3333, 0.3316], ["Ga", 0.8333, 0.6667, 0.3316], ["Ga", 0.8333, 0.1667, 0.3316], ["N", 0.1667, 0.6667, 0.3196], ["N", 0.3333, 1.0, 0.3196], ["N", 0.1667, 0.1667, 0.3196], ["N", 0.3333, 0.5, 0.3196], ["N", 0.5, 0.8333, 0.3196], ["N", 0.5, 0.3333, 0.3196], ["N", 0.6667, 0.6667, 0.3196], ["N", 0.8333, 1.0, 0.3196], ["N", 0.6667, 0.1667, 0.3196], ["N", 0.8333, 0.5, 0.3196], ["N", 0.0, 0.8333, 0.3196], ["N", 1.0, 0.3333, 0.3196], ["H", 0.3333, 1.0, 0.3005], ["H", 0.1667, 0.1667, 0.3005], ["H", 0.3333, 0.5, 0.3005], ["H", 0.5, 0.8333, 0.3005], ["H", 0.6667, 0.6667, 0.3005], ["H", 0.6667, 0.1667, 0.3005], ["H", 0.8333, 0.5, 0.3005], ["H", 0.0, 0.8333, 0.3005], ["H", 1.0, 0.3333, 0.3005], ["Ga", 0.0027, 0.4984, 0.0003], ["Ga", 0.171, 0.8365, 0.0005], ["Ga", 0.9981, 0.0009, 0.9994], ["Ga", 0.1646, 0.3349, 0.0002], ["Ga", 0.337, 0.6686, 0.9992], ["Ga", 0.3329, 0.1633, 0.9994], ["Ga", 0.5016, 0.5071, 0.9991], ["Ga", 0.6693, 0.836, 0.0015], ["Ga", 0.4986, 0.9984, 0.0009], ["Ga", 0.6685, 0.3349, 0.0049], ["Ga", 0.8359, 0.6697, 0.999], ["Ga", 0.8385, 0.1706, 0.0004], ["N", 0.1693, 0.6679, 0.0111], ["N", 0.3351, 0.0021, 0.0136], ["N", 0.168, 0.1671, 0.0108], ["N", 0.3332, 0.5, 0.0119], ["N", 0.5007, 0.8352, 0.0128], ["N", 0.4998, 0.3363, 0.0103], ["N", 0.6711, 0.6674, 0.0123], ["N", 0.8337, 0.0032, 0.0126], ["N", 0.6674, 0.167, 0.0116], ["N", 0.836, 0.5023, 0.0117], ["N", 0.0023, 0.8345, 0.0113], ["N", 0.0008, 0.3345, 0.014], ["Ga", 0.1678, 0.667, 0.0483], ["Ga", 0.3334, 0.0001, 0.0493], ["Ga", 0.1663, 0.1666, 0.0481], ["Ga", 0.3328, 0.5001, 0.0484], ["Ga", 0.4997, 0.8332, 0.049], ["Ga", 0.4981, 0.3339, 0.0487], ["Ga", 0.6675, 0.6667, 0.0487], ["Ga", 0.8335, 0.0005, 0.0489], ["Ga", 0.6669, 0.165, 0.0491], ["Ga", 0.8355, 0.5021, 0.0491], ["Ga", 0.0004, 0.8337, 0.0483], ["Ga", 0.0003, 0.3334, 0.0495], ["N", 0.0, 0.5, 0.0608], ["N", 0.1667, 0.8333, 0.0608], ["N", 0.0, 0.0, 0.0608], ["N", 0.1667, 0.3333, 0.0608], ["N", 0.3333, 0.6667, 0.0608], ["N", 0.3333, 0.1667, 0.0608], ["N", 0.5, 0.5, 0.0608], ["N", 0.6667, 0.8333, 0.0608], ["N", 0.5, 0.0, 0.0608], ["N", 0.6667, 0.3333, 0.0608], ["N", 0.8333, 0.6667, 0.0608], ["N", 0.8333, 0.1667, 0.0608], ["Ga", 0.0, 0.5, 0.0975], ["Ga", 0.1667, 0.8333, 0.0975], ["Ga", 0.0, 0.0, 0.0975], ["Ga", 0.1667, 0.3333, 0.0975], ["Ga", 0.3333, 0.6667, 0.0975], ["Ga", 0.3333, 0.1667, 0.0975], ["Ga", 0.5, 0.5, 0.0975], ["Ga", 0.6667, 0.8333, 0.0975], ["Ga", 0.5, 0.0, 0.0975], ["Ga", 0.6667, 0.3333, 0.0975], ["Ga", 0.8333, 0.6667, 0.0975], ["Ga", 0.8333, 0.1667, 0.0975], ["N", 0.1667, 0.6667, 0.1095], ["N", 0.3333, 1.0, 0.1095], ["N", 0.1667, 0.1667, 0.1095], ["N", 0.3333, 0.5, 0.1095], ["N", 0.5, 0.8333, 0.1095], ["N", 0.5, 0.3333, 0.1095], ["N", 0.6667, 0.6667, 0.1095], ["N", 0.8333, 1.0, 0.1095], ["N", 0.6667, 0.1667, 0.1095], ["N", 0.8333, 0.5, 0.1095], ["N", 0.0, 0.8333, 0.1095], ["N", 1.0, 0.3333, 0.1095], ["Ga", 0.1667, 0.6667, 0.1462], ["Ga", 0.3333, 1.0, 0.1462], ["Ga", 0.1667, 0.1667, 0.1462], ["Ga", 0.3333, 0.5, 0.1462], ["Ga", 0.5, 0.8333, 0.1462], ["Ga", 0.5, 0.3333, 0.1462], ["Ga", 0.6667, 0.6667, 0.1462], ["Ga", 0.8333, 1.0, 0.1462], ["Ga", 0.6667, 0.1667, 0.1462], ["Ga", 0.8333, 0.5, 0.1462], ["Ga", 0.0, 0.8333, 0.1462], ["Ga", 1.0, 0.3333, 0.1462], ["N", 0.0, 0.5, 0.1583], ["N", 0.1667, 0.8333, 0.1583], ["N", 0.0, 0.0, 0.1583], ["N", 0.1667, 0.3333, 0.1583], ["N", 0.3333, 0.6667, 0.1583], ["N", 0.3333, 0.1667, 0.1583], ["N", 0.5, 0.5, 0.1583], ["N", 0.6667, 0.8333, 0.1583], ["N", 0.5, 0.0, 0.1583], ["N", 0.6667, 0.3333, 0.1583], ["N", 0.8333, 0.6667, 0.1583], ["N", 0.8333, 0.1667, 0.1583], ["Ga", 0.0, 0.5, 0.195], ["Ga", 0.1667, 0.8333, 0.195], ["Ga", 0.0, 0.0, 0.195], ["Ga", 0.1667, 0.3333, 0.195], ["Ga", 0.3333, 0.6667, 0.195], ["Ga", 0.3333, 0.1667, 0.195], ["Ga", 0.5, 0.5, 0.195], ["Ga", 0.6667, 0.8333, 0.195], ["Ga", 0.5, 0.0, 0.195], ["Ga", 0.6667, 0.3333, 0.195], ["Ga", 0.8333, 0.6667, 0.195], ["Ga", 0.8333, 0.1667, 0.195], ["N", 0.1667, 0.6667, 0.207], ["N", 0.3333, 1.0, 0.207], ["N", 0.1667, 0.1667, 0.207], ["N", 0.3333, 0.5, 0.207], ["N", 0.5, 0.8333, 0.207], ["N", 0.5, 0.3333, 0.207], ["N", 0.6667, 0.6667, 0.207], ["N", 0.8333, 1.0, 0.207], ["N", 0.6667, 0.1667, 0.207], ["N", 0.8333, 0.5, 0.207], ["N", 0.0, 0.8333, 0.207], ["N", 1.0, 0.3333, 0.207], ["H", 0.3333, 1.0, 0.2262], ["H", 0.1667, 0.1667, 0.2262], ["H", 0.3333, 0.5, 0.2262], ["H", 0.5, 0.8333, 0.2262], ["H", 0.6667, 0.6667, 0.2262], ["H", 0.6667, 0.1667, 0.2262], ["H", 0.8333, 0.5, 0.2262], ["H", 0.0, 0.8333, 0.2262], ["H", 1.0, 0.3333, 0.2262], ["O", 0.6568, 0.4768, 0.7581], ["O", 0.5171, 0.019, 0.6381], ["O", 0.125, 0.3292, 0.9667], ["O", 0.6566, 0.1638, 0.5989], ["O", 0.8273, 0.4145, 0.7825], ["O", 0.6703, 0.2363, 0.8336], ["P", 0.7445, 0.3927, 0.8472], ["O", 0.634, 0.6921, 0.8381], ["O", 0.586, 0.381, 0.7975], ["P", 0.0277, 0.6435, 0.8996], ["P", 0.2859, 0.9136, 0.9013], ["O", 0.2136, 0.8325, 0.6267], ["P", 0.2044, 0.7557, 0.7912], ["O", 0.0513, 0.7695, 0.6646], ["O", 0.9682, 0.1086, 0.6367], ["O", 0.8093, 0.4891, 0.5971], ["P", 0.8427, 0.4628, 0.6976], ["O", 0.1743, 0.7645, 0.9113], ["O", 0.2913, 0.6564, 0.5609], ["O", 0.3414, 0.1302, 0.9654], ["P", 0.7381, 0.1771, 0.8534], ["O", 0.2111, 0.8656, 0.9663], ["O", 0.5895, 0.1981, 0.7623], ["P", 0.5702, 0.69, 0.8623], ["O", 0.8784, 0.914, 0.6019], ["O", 0.5784, 0.4544, 0.5872], ["O", 0.6559, 0.4377, 0.8589], ["O", 0.6822, 0.3491, 0.5596], ["O", 0.9862, 0.3281, 0.928], ["P", 0.9406, 0.2318, 0.6309], ["O", 0.476, 0.0025, 0.9664], ["O", 0.0317, 0.3399, 0.6513], ["O", 0.378, 0.6807, 0.9654], ["O", 0.6668, 0.9515, 0.5928], ["O", 0.4365, 0.5785, 0.8723], ["P", 0.628, 0.3806, 0.6565], ["O", 0.093, 0.9652, 0.6327], ["O", 0.865, 0.494, 0.8296], ["O", 0.8446, 0.6428, 0.9649], ["O", 0.1456, 0.8827, 0.736], ["O", 0.6875, 0.7494, 0.884], ["Si", 0.037, 0.4879, 0.6568], ["O", 0.0969, 0.1073, 0.9311], ["P", 0.6368, 0.1459, 0.6296], ["P", 0.5029, 0.5496, 0.5865], ["O", 0.3018, 0.1774, 0.5616], ["O", 0.7481, 0.8489, 0.5571], ["O", 0.8328, 0.9348, 0.925], ["P", 0.2522, 0.7125, 0.6228], ["O", 0.489, 0.3453, 0.6639], ["Si", 0.7327, 0.8497, 0.5867], ["O", 0.7859, 0.6237, 0.7957], ["P", 0.1574, 0.6508, 0.5702], ["O", 0.3747, 0.4812, 0.6007], ["P", 0.5631, 0.0536, 0.7513], ["P", 0.076, 0.8208, 0.6391], ["O", 0.954, 0.7228, 0.6202], ["P", 0.9727, 0.9809, 0.9388], ["O", 0.8377, 0.588, 0.7031], ["P", 0.5106, 0.6814, 0.9562], ["O", 0.6406, 0.8086, 0.9679], ["O", 0.2484, 0.9891, 0.884], ["P", 0.246, 0.883, 0.7533], ["O", 0.2865, 0.7412, 0.8107], ["P", 0.6298, 0.5326, 0.7847], ["O", 0.1886, 0.6125, 0.6458], ["O", 0.5277, 0.0104, 0.5622], ["O", 0.7295, 0.3694, 0.6753], ["P", 0.5554, 0.9308, 0.8823], ["Si", 0.8826, 0.5519, 0.8004], ["Si", 0.8491, 0.5578, 0.6251], ["O", 0.6283, 0.0971, 0.7241], ["P", 0.1224, 0.4276, 0.9069], ["O", 0.7903, 0.1466, 0.5613], ["O", 0.8157, 0.3282, 0.8665], ["O", 0.0403, 0.0251, 0.5587], ["O", 0.1577, 0.786, 0.5623], ["O", 0.4061, 0.8836, 0.8934], ["O", 0.4959, 0.5703, 0.5579], ["O", 0.8076, 0.3538, 0.7183], ["O", 0.7817, 0.1708, 0.6393], ["O", 0.0449, 0.5168, 0.8963], ["O", 0.8132, 0.1689, 0.6907], ["O", 0.2381, 0.5233, 0.9231], ["P", 0.8705, 0.6906, 0.9375], ["O", 0.9358, 0.9667, 0.9674], ["O", 0.963, 0.2749, 0.6047], ["O", 0.8605, 0.207, 0.9665], ["O", 0.9731, 0.6882, 0.8792], ["O", 0.2285, 0.7328, 0.7617], ["O", 0.5408, 0.5931, 0.7852], ["O", 0.0421, 0.6687, 0.7952], ["O", 0.8103, 0.1042, 0.8462], ["O", 0.5052, 0.5448, 0.9651], ["O", 0.0016, 0.4697, 0.9665], ["O", 0.5981, 0.9716, 0.7676], ["O", 0.9297, 0.6034, 0.9251], ["O", 0.6242, 0.6932, 0.5971], ["P", 0.7965, 0.1918, 0.7173], ["O", 0.0256, 0.523, 0.5599], ["P", 0.342, 0.9974, 0.9566], ["O", 0.9268, 0.4844, 0.6368], ["O", 0.788, 0.613, 0.56], ["O", 0.5363, 0.7063, 0.9281], ["O", 0.5448, 0.8371, 0.861], ["O", 0.1393, 0.144, 0.5981], ["P", 0.1601, 0.1622, 0.5694], ["P", 0.9972, 0.3351, 0.9563], ["P", 0.7166, 0.478, 0.575], ["O", 0.1447, 0.6304, 0.5994], ["O", 0.6084, 0.0837, 0.8731], ["O", 0.6353, 0.2853, 0.6337], ["O", 0.7151, 0.5268, 0.6421], ["O", 0.8801, 0.1927, 0.7386], ["O", 0.7429, 0.678, 0.9251], ["O", 0.1069, 0.3312, 0.8872], ["P", 0.6615, 0.0686, 0.5779], ["O", 0.2366, 0.9123, 0.7831], ["O", 0.3473, 0.9966, 0.9277], ["O", 0.6403, 0.9277, 0.9043], ["O", 0.3948, 0.759, 0.616], ["Si", 0.6656, 0.3507, 0.7735], ["Si", 0.0144, 0.0301, 0.6166], ["Si", 0.6898, 0.8015, 0.9123], ["O", 0.4005, 0.9816, 0.744], ["O", 0.9876, 0.4906, 0.6848], ["O", 0.9934, 0.8448, 0.9351], ["O", 0.1516, 0.2893, 0.5603]]}, "definitions": "The barrier for holes is the channel's valence edge less the insulator's, and that for electrons is the insulator's conduction edge less the channel's. By our own rule, the glass's valence edge passes over one filled level for every 20 anions, which in oxides usually puts it 0.2 to 0.7 eV under the highest, and with nitrogen can put it further. Its conduction edge passes over up to as many empty levels that are spread over fewer than ten atoms.", "notes_on_the_results": {"why_null": "Most of this design's stacks have no gap, so charge can cross their interfaces and pin the line-up. The mean barriers are left null, as are those of each stack with no gap."}, "run_times": ["r²SCAN and HSE06 on the channel's crystal (4 atoms): 11 s on 16 vCPUs (Intel Xeon).", "melt, quench and vibrations of the glass with PET-MAD, 6 runs (119 atoms): 2,525 to 2,698 s each on 4 vCPUs (AMD EPYC).", "r²SCAN relaxation of the glass in the DFT code, 6 runs (119 atoms): 355 to 2,141 s each on 16 vCPUs (AMD EPYC, Intel Xeon).", "levels of the glass in the DFT code, once with HSE06 and twice with dielectric-dependent PBE0, 6 runs (119 atoms): 327 to 801 s each on 16 vCPUs (AMD EPYC, Intel Xeon).", "melt and quench of the insulator on the channel with PET-MAD, 10 runs (296 atoms): 1,515 to 5,559 s each on 16 vCPUs (AMD EPYC).", "r²SCAN relaxation of the stack in the DFT code, 10 runs (386 atoms): 721 to 1,367 s each on 16 vCPUs (AMD EPYC, Intel Xeon)."]}